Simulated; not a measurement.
{"title": "A matched pair for the selective deposition of Mo: Mo(CO)₆, with C₆H₆ as the inhibitor, on W(110) and on Si₃N₄", "precursor": "Mo(CO)₆ [hexacarbonylmolybdenum]", "inhibitor": "C₆H₆ [benzene]", "co-reactant": "H₂ [hydrogen]", "series": ["Selective deposition: each precursor, after C₆H₆ [benzene], on two surfaces. The first is bare W(110), and the second is amorphous Si₃N₄ with 4.3 NH₂ and 4.3 NH per nm²", "Selective deposition: Mo(CO)₆ [hexacarbonylmolybdenum], after each inhibitor, on two surfaces. The first is bare W(110), and the second is amorphous Si₃N₄ with 4.3 NH₂ and 4.3 NH per nm²"], "method": "Plane-wave PAW DFT, on periodic slabs. Learned potentials quenched any glass and proposed the poses and paths, and r²SCAN+rVV10 refined the lowest, so it gives the structures, bond lengths and charges. The other functionals' energies are single points on those structures, with hybrids only where the slab has a gap. A lower pose or path may exist, and only a few sorts of first reaction were searched. On a layer those were up to three sorts at what is left of the surface, and one attack on the inhibitor.", "known_errors": "Such calculations failed our test of whether they predict a measured selectivity. A kinetic rule, which we fixed beforehand, turned their energies into a call of growth on one surface, on the other, or with no selectivity. It was right for 22 of 50 published cases (44%), where always saying “no selectivity” is right for 25. Of the 25 selective cases it got 6 and had 3 backwards, and it called 9 of the other 25 selective. Where all the functionals agreed it was right for 19 of 38. On 24 further cases it got 11, as does that same guess. This tests the slabs, the energies and that rule together, and says nothing of any one energy's accuracy. The simpler comparisons of rates that are given here weren't tested themselves, and neither they nor the methods' agreement should be read as a forecast of whether or where a film grows. Each surface is one small, ideal patch, which is taken to stay as it is. A rate is that of the most reactive site that was found, however scarce, so a face with few such sites can seem as reactive as one with many. Steps, grain boundaries, dirt, later reactions, the precursor's decomposition in the gas and the growth of nuclei are left out, so a ratio of first steps' rates isn't a film's selectivity. This method's transition states missed our check against measurements: r²SCAN+rVV10 put 18 of 19, mostly of small molecules on silicon and metals, lower against the gas than experiments do, and was off by 0.38 eV on average (76% of their mean size, or 3.7 decades in a rate at 250 °C), and rev-vdW-DF2 by 0.30 eV (59%). A second check judged r²SCAN+rVV10's mean errors by pass marks that we fixed beforehand. Its measurements are mostly of small molecules, and its desorptions mostly of weakly bound ones, near 200 K. The 55 free-energy barriers to desorption from metals were 22% off, mostly too high, which passes, but is no better than guessing one value for all (rev-vdW-DF2 was 30% off, mostly too low, and misses). Without Au and Ag r²SCAN+rVV10's error is 32%, which would miss. The 31 on bare oxides and graphite were 18% off, which passes (rev-vdW-DF2 was 29% off, and misses). The 20 prefactors of desorption were 1.5 decades off, mostly too high, which only just passes, but is no better than guessing one value for all. The 16 free-energy barriers to a first reaction on metals were 26% off, mostly too low, which misses (rev-vdW-DF2 was 26% off, mostly too low, and misses). The 14 free-energy barriers to a layer's decomposition on metals were 51% off, mostly too high, which misses, and is no better than guessing one value for all (rev-vdW-DF2 was 50% off, and misses). The worst was four times too high, in a perfect layer that left its fragments no free site, and 3 more layers gave no value. The 10 chances that a precursor reacts at a collision were 4.2 decades off, too high in 8, which misses, and is no better than guessing one value for all (rev-vdW-DF2 was 4.0 decades off, too high in 8, and misses). About half of those references are our estimates from the dose that saturates a face, whereas the calculation is for its best site. The 12 chances that H₂ or CH₄ reacts at a collision with a metal were 1.6 decades off, too high in 12, which passes (rev-vdW-DF2 was 1.0 decades off, too high in 10, and passes). The 43 full layers' densities were 27% off, which misses. On metals the outcome was right for 42 of 43 molecules that react on heating, and 18 of 27 that leave whole, which misses. Another 5 of its slowest cases hadn't ended. No rate was checked for a precursor of Mo, Ru or Hf, on a native oxide, or for any precursor on a layer. The Si₃N₄ slab isn't in its lowest form. The values here count from the slab as it was prepared, unless they say otherwise.", "definitions": "Energies are electronic ones, in eV, with no zero-point term. A binding energy, a top and a reaction energy count from the surface and the molecule apart, and are negative where they lie lower. A reaction's top is its highest saddle, or what stands in for one, and its products may lie higher still. Its barrier is that top above the whole molecule's bound state, as it's given. No barrier was searched between that state and the gas or a path's start, so the desorption barrier is taken as the binding's size. A reaction's values are those of the site where its path was followed, and its product may lie lower at another. A table of the fastest reaction's rates takes each method's own fastest at each temperature. But on a layer each reaction's way in from the gas was followed too, and gives the top where it's the harder step. A layer's loss counts from the intact layer, with any co-reactant apart. It's that of one of the better-held molecules, so a weaker one may go sooner, and the last ones later. A method that has no value for it is given r²SCAN+rVV10's in the fates. Those and the uptakes are a freshly dosed layer's, before any co-reactant. A star marks what is bound to the surface, and ·H a molecule or ligand that has taken up a hydrogen.", "rates": {"about": "Rates are by transition-state theory, from each named method's energies on r²SCAN+rVV10's structures, with a value for each temperature. The spread is the range of the methods' logarithms. rev-vdW-DF2 and optB88-vdW are close kin, so their agreement shows little. Gases are ideal, with their translation, rigid rotation, symmetry number and spin. Calculated vibrations are r²SCAN+rVV10's harmonic ones, of the whole molecule and of the surface's light atoms that it engages. A small imaginary one counts as real, and any under 50 cm⁻¹ is raised to that. Estimated vibrations come from a rule of ours, which turns a gas's rigid motions into soft vibrations and is fitted to calculated ones, so their prefactors are only typical ones. On 919 calculated states, most of them outside that fit, it misses the free energy's thermal part by 12% on average (about 13-fold in a rate at 280 °C), and by far more with bulky ligands, so it's shifted to match a like calculated state where there is one. For a bulky precursor that is bonded or reacting on an insulator's layer, that shift instead comes from fits of ours to how tightly its structure is held, made on about 4,000 calculated states. With each face left out in turn, they miss those states' thermal part by 5% on average (about threefold in a rate at 250 °C). They're less sure in the most crowded states, and at a top that is no saddle. On a conductor's layer the same fits are used, and are less sure, since they were made on insulators. They're corrected there by half of their mean miss on the clean face, for that precursor or else for others. Every site is taken to cover 0.2 nm², to match the calculated one, to ignore its neighbours and to trap each molecule that strikes it while it's empty. Desorption follows from that by detailed balance. “At once” marks a constant over kT/h, about 10¹³ s⁻¹, where this theory fails and no spread is given. A reaction's rate is how fast an unreacted site is converted for good, if that were its only reaction. A product can fall back until its by-product leaves, or until a further step uses it up, which is assumed to take a second. Only the time that a site spends unreacted is counted, so a rate can exceed that step's. A reaction with no barrier, whose product lies below the bound molecule, is taken straight from the gas, with no wait as that molecule, so its rate is an upper limit. A layer's group that leaves as a molecule counts as lost only once it's in the gas. An H atom that splits off an arriving molecule on a metal is assumed not to return. The rate includes the wait for a molecule, so it can't exceed the collisions, and methods that all reach that limit may still differ on the barrier. Tunnelling, other conformers and a weakly bound molecule's free gliding are left out, so the spread isn't the whole error. These are single steps on an ideal face, and not rates of growth.", "celsius": [150, 250, 350], "pressures_Pa": {"precursor": 10, "inhibitor": 100, "co-reactant": 100}}, "surfaces": {"W(110)": {"is": "bare W(110)", "work_function_eV": {"r²SCAN+rVV10": 4.99}}, "Si₃N₄": {"is": "amorphous Si₃N₄ with 4.3 NH₂ and 4.3 NH per nm²", "note": "This is one patch of 1.2 nm² of one glass, whose sites differ from each other and from other patches'. Its top has tetrahedra that share an edge, which may be unusually reactive.", "slab's_band_edges_from_the_vacuum_eV": {"r²SCAN+rVV10": {"highest_filled": -4.53, "lowest_empty": -0.76}, "HSE06-D3(BJ)": {"highest_filled": -5.15, "lowest_empty": -0.75}}}}, "precursor_on_the_clean_surfaces": {"W(110)": {"cell": "1.13 nm², 64 atoms before the gas, 3×3 k-points and 540 eV", "doubts": ["Some of these results are doubtful; see the notes after them."], "whole_molecule": {"held_by": "8 bonds between its C and the face's W, 4 bonds between its Mo and the face's W and 4 bonds between its O and the face's W", "shortest_distances_Å": {"its C to the face's W": 2.01, "its Mo to the face's W": 2.74, "its O to the face's W": 2.05}, "its_most_stretched_bond": "Mo–C, by 27%", "bader_charge_of_the_bound_molecule_e": -3.26, "binding_energy_eV": {"r²SCAN+rVV10": -5.52, "rev-vdW-DF2": -4.76, "optB88-vdW": -4.43, "spread": "1.09 eV (20%)"}, "vibrations": "calculated", "desorption": {"log10_prefactor_per_second_at_250_C": 19.9, "log10_rate_constant_per_second": {"r²SCAN+rVV10": [-46.4, -33.7, -25.1], "rev-vdW-DF2": [-37.3, -26.3, -18.9], "optB88-vdW": [-33.3, -23.1, -16.2], "spread": [13.1, 10.6, 8.9]}}}, "fastest_reaction_by_r²SCAN+rVV10_at_250_C": {"equation": "Mo(CO)₆ → Mo(CO)₅* + CO*", "doubts": ["Some of these results are doubtful; see the notes after them."], "sort": "scission of its Mo–CO bond", "lengths_at_its_top_Å": {"Mo–C, parting": 2.58}, "bader_charge_of_the_gas's_atoms_at_its_end_e": -3.26, "reaction_energy_eV": {"r²SCAN+rVV10": -6.22, "rev-vdW-DF2": -5.41, "optB88-vdW": -5.06, "spread": "1.16 eV (19%)"}, "vibrations": "calculated and estimated", "notes_on_the_results": {"doubts": ["A constrained structure stands in for its transition state, so its rate is rough.", "Its reaction energy is that of a lower form of the product, to which no way was calculated."]}}, "notes_on_the_results": {"doubts": ["The bound molecule has a bond far longer than in the gas (Mo–C, by 27%), so it's only loosely called whole."]}}, "Si₃N₄": {"whole_molecule": {"held_by": "1 hydrogen bond between its O and the face's H", "shortest_distances_Å": {"its O to the face's H": 2.25}, "bader_charge_of_the_bound_molecule_e": -0.04, "binding_energy_eV": {"r²SCAN+rVV10": -0.55, "rev-vdW-DF2": -0.41, "optB88-vdW": -0.62, "HSE06-D3(BJ)": -0.67, "ωB97M-V": -0.6, "spread": "0.26 eV (47%)"}, "vibrations": "calculated", "desorption": {"log10_prefactor_per_second_at_250_C": 16.8, "log10_rate_constant_per_second": {"r²SCAN+rVV10": [11.6, 12.6, "at once"], "rev-vdW-DF2": ["at once", "at once", "at once"], "optB88-vdW": [10.7, 11.9, 12.7], "HSE06-D3(BJ)": [10.1, 11.4, 12.3], "ωB97M-V": [10.9, 12.1, 12.8]}}}, "fastest_reaction_by_r²SCAN+rVV10_at_250_C": {"equation": "Mo(CO)₆ → Mo(CO)₅* + CO", "sort": "loss of its CO to the gas", "lengths_at_its_top_Å": {"Mo–C, parting": 2.66, "Mo–N, forming": 2.89}, "reaction_energy_with_the_by_product_in_the_gas_eV": {"r²SCAN+rVV10": -0.04, "rev-vdW-DF2": 0.04, "optB88-vdW": -0.15, "HSE06-D3(BJ)": -0.2, "ωB97M-V": -0.19, "spread": "0.24 eV"}, "desorption_barrier_of_the_by_product_eV": {"r²SCAN+rVV10": 0.32, "rev-vdW-DF2": 0.29, "optB88-vdW": 0.37, "HSE06-D3(BJ)": 0.35, "ωB97M-V": 0.32, "spread": "0.08 eV (25%)"}, "vibrations": "calculated", "log10_prefactor_per_second_at_250_C": 12.6}, "other_reactions": [{"equation": "Mo(CO)₆ → MoC₆O₆(NH₂)*, with what it took from the face in brackets", "doubts": ["Some of these results are doubtful; see the notes after them."], "r²SCAN+rVV10": {"reaction_energy_eV": -0.6}, "notes_on_the_results": {"doubts": ["Its reaction energy is that of a lower form of the product, to which no way was calculated."]}}]}}, "inhibitor_on_the_clean_surfaces": {"W(110)": {"cell": "1.13 nm², 64 atoms before the gas, 3×3 k-points and 510 eV", "whole_molecule": {"held_by": "10 bonds between its C and the face's W", "shortest_distances_Å": {"its C to the face's W": 2.18}, "its_most_stretched_bond": "C–C, by 5%", "bader_charge_of_the_bound_molecule_e": -1.08, "binding_energy_eV": {"r²SCAN+rVV10": -2.93, "rev-vdW-DF2": -2.5, "optB88-vdW": -2.24, "spread": "0.69 eV (24%)"}, "vibrations": "calculated", "desorption": {"log10_prefactor_per_second_at_250_C": 17.4, "log10_rate_constant_per_second": {"r²SCAN+rVV10": [-17.9, -11.1, -6.6], "rev-vdW-DF2": [-12.8, -7.0, -3.1], "optB88-vdW": [-9.6, -4.4, -1.0], "spread": [8.3, 6.7, 5.6]}}}, "fastest_reaction_by_r²SCAN+rVV10_at_250_C": {"equation": "C₆H₆ → C₆H₅* + H*, by C–H scission", "doubts": ["Some of these results are doubtful; see the notes after them."], "sort": "scission of one of its C–H bonds", "lengths_at_its_top_Å": {"C–H, parting": 1.67}, "bader_charge_of_the_gas's_atoms_at_its_end_e": -1.75, "reaction_energy_eV": {"r²SCAN+rVV10": -3.08, "rev-vdW-DF2": -2.61, "optB88-vdW": -2.33, "spread": "0.75 eV (24%)"}, "vibrations": "calculated", "log10_prefactor_per_second_at_250_C": 13.5, "notes_on_the_results": {"doubts": ["By r²SCAN+rVV10 at 250 °C its H could return within a second, so its rate holds only if that H is carried off."]}}}, "Si₃N₄": {"whole_molecule": {"held_by": "no bond or hydrogen bond, going by distances", "bader_charge_of_the_bound_molecule_e": -0.01, "binding_energy_eV": {"r²SCAN+rVV10": -0.53, "rev-vdW-DF2": -0.46, "optB88-vdW": -0.6, "HSE06-D3(BJ)": -0.63, "ωB97M-V": -0.59, "spread": "0.17 eV (32%)"}, "vibrations": "calculated", "desorption": {"log10_prefactor_per_second_at_250_C": 15.0, "log10_rate_constant_per_second": {"r²SCAN+rVV10": [10.0, 10.9, 11.6], "rev-vdW-DF2": [10.8, 11.6, 12.2], "optB88-vdW": [9.1, 10.2, 11.0], "HSE06-D3(BJ)": [8.8, 10.0, 10.8], "ωB97M-V": [9.2, 10.3, 11.1], "spread": [2.0, 1.6, 1.4]}}}, "reactions": "None was found, of the sorts that are searched."}}, "inhibitor_layers": {"W(110)": {"form": "a layer of C₆H₅ from C₆H₆, held by C–W bonds (C₆H₆ → C₆H₅* + ½ H₂)", "molecules_in_the_cell": 4, "molecules_per_nm2": 2.7, "height_Å": 2.9, "bonds_to_the_face": {"C–W": {"for_each_molecule": 9.5, "mean_Å": 2.38}}, "share_of_the_face_hidden_from_above": 0.86, "widest_opening_from_above_Å": 1.7, "widest_opening_with_one_missing_Å": 5.2, "energy_of_adding_the_first_eV": {"r²SCAN+rVV10": -2.03, "rev-vdW-DF2": -1.78, "optB88-vdW": -1.59, "spread": "0.44 eV (22%)"}, "loss_by_H₂": {"equation": "C₆H₅* + H₂ → C₆H₆ + H*", "doubts": ["Some of these results are doubtful; see the notes after them."], "note": "In r²SCAN+rVV10 its top is crossed far faster than this, and the rate is set by the escape of what leaves.", "reaction_energy_with_the_by_product_adsorbed_eV": {"r²SCAN+rVV10": -1.15, "rev-vdW-DF2": -0.99, "optB88-vdW": -0.92, "spread": "0.23 eV (20%)"}, "reaction_energy_with_the_by_product_in_the_gas_eV": {"r²SCAN+rVV10": 1.33, "rev-vdW-DF2": 1.17, "optB88-vdW": 1.03, "spread": "0.30 eV (23%)"}, "vibrations": "calculated", "log10_rate_per_molecule_per_second": {"r²SCAN+rVV10": [-14.2, -8.2, -4.5], "rev-vdW-DF2": [-9.6, -5.0, -2.9], "optB88-vdW": [-6.9, -3.6, -1.8], "spread": [7.3, 4.6, 2.7]}, "notes_on_the_results": {"doubts": ["Its path passes through a minimum at -1.15 eV in r²SCAN+rVV10, and its rate includes the wait there, with another state's vibrations standing in for that minimum's.", "Its saddle is very loose, or another motion's.", "The layer is crowded, in that its weakest molecule gains 0.5 eV less than a lone one in r²SCAN+rVV10. Any one molecule's loss can relieve that, so a fast loss may only thin the layer."]}}}, "Si₃N₄": {"no_layer": "No layer was built, since by r²SCAN+rVV10 the whole molecule leaves within a second even at 100 °C, and no reaction that was found would leave a lasting product within an hour at 1 kPa and up to 400 °C."}}, "precursor_on_a_full_layer": {"W(110)": {"cell": "1.48 nm², with 128 atoms in the slab and its layer, 2×2 k-points and a cutoff of 540 eV", "not_searched": ["No attack on the inhibitor was searched, since none of the usual sorts suits it and this precursor."], "whole_molecule": {"held_by": "no bond or hydrogen bond, going by distances", "shortest_distances_Å": {"its O to an inhibitor's H": 2.38}, "height_of_its_Mo_above_the_undisturbed_layer's_highest_heavy_atom_Å": 3.7, "bader_charge_of_the_bound_molecule_e": -0.04, "binding_energy_eV": {"r²SCAN+rVV10": -0.55, "rev-vdW-DF2": -0.43, "optB88-vdW": -0.63, "spread": "0.20 eV (36%)"}, "vibrations": "estimated", "desorption": {"log10_prefactor_per_second_at_250_C": 16.4, "log10_rate_constant_per_second": {"r²SCAN+rVV10": [11.2, 12.2, 12.9], "rev-vdW-DF2": [12.6, "at once", "at once"], "optB88-vdW": [10.3, 11.5, 12.2], "spread": [2.3, null, null]}}}}}, "comparison": {"about": "These are calculated steps on ideal slabs, and no forecast of whether or where a film grows, even where the methods agree. A rule that we built on such steps called 22 of 50 published cases of selective deposition rightly (44%), where always saying “no selectivity” gets 25. What follows comes from the same states as the rates above. The precursor's uptake is how often an empty site gains it for at least a second. Where the bound molecule stays that long, every collision is assumed to count, less any that a calculated saddle before that state turns back. Otherwise it's the collisions times the chance of its likeliest reaction that leaves its central atom there. It has a range where a product can fall back or carry that atom off, or where the whole molecule, if it ignored its neighbours, would fill most sites but leaves within a second, as the further step that uses that state up takes a second or no time. Where r²SCAN+rVV10 has a by-product leave within that second, its calculated exit is the further step, and gives no range. By our own criterion the inhibitor stays where a lone molecule takes the layer's form within 100 s at 100 Pa, and then can't return to the gas within a second. A form that loses an H to a metal, or an acidic one to a bare metallic nitride's N or a metal's adsorbed O (whose hop to the metal is assumed), stays instead unless it's over 0.2 eV uphill in free energy, with that H adsorbed or gone as H₂ at 0.1 Pa, and always where we lack the H's energy. The layer is then taken to be complete, unless heat removes one of its molecules, or takes one over the top of a scission on a metal (other than a β hydrogen's), within a second, which may only thin it, and the precursor then has no rate. Nor has it where a form that wouldn't last crosses such a top, or loses one of two fragments other than H, sooner than it returns to the gas. Otherwise, where no form stays the surface is taken to be clean, though a few molecules may still break there, and where only another form does, whose layer wasn't calculated, the precursor has no rate. A layer is full by our own cut-off on what a further molecule gains, and a missing molecule's site is as it was before the inhibitor came. Further bonds, cross-links and reactions of a molecule's leftover ligands are left out, and only a few sorts of loss were searched. A form that has given off a by-product is assumed not to return, though on a hydroxylated oxide it might, by taking a neighbouring OH's proton.", "the_inhibitor's_fate": {"W(110)": {"note": "These leave out its decomposition, which has no calculated rate.", "r²SCAN+rVV10": ["stays unless it decomposes", "stays unless it decomposes", "stays unless it decomposes"], "rev-vdW-DF2": ["stays unless it decomposes", "stays unless it decomposes", "stays unless it decomposes"], "optB88-vdW": ["stays unless it decomposes", "stays unless it decomposes", "stays but may not fill its layer"]}, "Si₃N₄": {"r²SCAN+rVV10": ["doesn't stay", "doesn't stay", "doesn't stay"], "rev-vdW-DF2": ["doesn't stay", "doesn't stay", "doesn't stay"], "optB88-vdW": ["doesn't stay", "doesn't stay", "doesn't stay"], "HSE06-D3(BJ)": ["doesn't stay", "doesn't stay", "doesn't stay"], "ωB97M-V": ["doesn't stay", "doesn't stay", "doesn't stay"]}}, "log10_of_the_precursor's_uptake_on_W(110)_over_that_on_Si₃N₄": {"without the inhibitor": {"r²SCAN+rVV10": [11.8, 10.3, 9.3], "rev-vdW-DF2": [13.2, 11.5, 10.3], "optB88-vdW": [10.4, 9.2, 8.4], "spread": [2.8, 2.3, 1.9]}}, "at_250_C": {"the inhibitor": "By r²SCAN+rVV10, on W(110) the inhibitor stays unless it decomposes, and on Si₃N₄ it doesn't stay. On W(110) no rate is given for the layer's loss by heat.", "without the inhibitor": "By r²SCAN+rVV10, on W(110) the precursor binds by 5.5 eV and stays, and is assumed to be taken up at every collision, which is an upper limit, as any barrier on its way in is left out. On W(110) its bound state already has a bond far longer than in the gas, and so is partly reacted. On Si₃N₄ the precursor is taken up by reacting (Mo(CO)₆ → Mo(CO)₅* + CO), at about 10^-6 s⁻¹. Its calculated uptake is at least tenfold faster on W(110) by all 3 methods."}}, "run_times": {"about": "Measured hours of all the calculations that this pair draws on, most of which other records share. A card is a GPU.", "programs": ["dft", "dft", "PET-MAD-S 1.6.0", "simple-dftd3 1.7"], "r²SCAN+rVV10": {"core_hours": 958.74}, "rev-vdW-DF2": {"core_hours": 94.39}, "optB88-vdW": {"core_hours": 121.29}, "HSE06-D3(BJ)": {"core_hours": 0.16, "card_hours": 0.05}, "ωB97M-V": {"core_hours": 0.38, "card_hours": 0.09}, "searches, and other runs": {"core_hours": 241.51, "card_hours": 0.13}}}